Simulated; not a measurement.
{"material": "amorphous Hf₅₇Ti₄₃ oxide", "family": "amorphous high-κ oxides", "design": {"base": "Hf", "second": "Ti", "second_percent": 43, "third": null, "third_percent": 0, "fourth": null, "fourth_percent": 0, "nitrogen": 0}, "nominal_atomic_percent": {"Hf": 19.0, "O": 66.67, "Ti": 14.33}, "method": "One cell of this glass, which learned potentials quenched from the melt and DFT then relaxed. One cell's values scatter about the glass's. Springs kept the hot anions from pairing. So fast a quench leaves more disorder than a real glass has, and the composition may really crystallise or unmix. VASP then calculated the cells in r²SCAN+rVV10 at one k-point, without spin. A cell counts as relaxed if no force is over 0.15 eV/Å. A learned potential proposes how the ions follow a strain or a field, and directions in which it slides are pinned. That can leave one cell's modulus a fifth too high. The moduli are Voigt's averages, an upper bound. Neighbours are counted within 1.32 times the cation's usual distance to its three nearest anions, and their means are over the cations. The mean bond length averages each kind of bond's median. The formation energy is from the elements' crystals and molecules, whose runs had their own cutoff and k-meshes, with no correction. The electrons' responses are plain r²SCAN's. The spectrum is of independent electrons on a finer mesh, with the empty bands raised by HSE06's shift. Tauc's line is fitted where α is 30,000 to 200,000 per cm, and no gap is given where it ends well below the cells' lowest transitions. The index is at 633 nm, from ε∞ in a finite field, with that spectrum's dispersion.", "check_against_measurements": {"summary": "Against measurements on dense films and bulk glasses of oxides and oxynitrides, this method's mean error, and its root-mean-square error in a change, were: density 1% low and 5% (45 cases); Young's modulus 18% low and 21% (29 cases); index 1% high and 3% (34 cases); dielectric constant κ 3% low and 37% (76 cases); Tauc gap 13% low and 23% (31 cases, and 1 with no value). Over amorphous materials of all sorts, they were 1% high and 2% for 50 bond lengths, and 1% high and 13% for 53 coordination numbers. No formation energy or thermal conductivity was compared.", "properties": {"density": {"bar": "met", "least_change_taken_as_resolved": "12%"}, "Young's modulus": {"bar": "missed, with an error in a change of 21% (23% among films), against a bar of 11% and 64% for predicting no change", "least_change_taken_as_resolved": "26%"}, "refractive index": {"bar": "missed, with an error in a change of 4.1% among films, against a bar of 3.5% and 19% for predicting no change", "least_change_taken_as_resolved": "7%"}, "dielectric constant κ": {"bar": "missed, with an error in a change of 37% (45% among films), against a bar of 15% and 90% for predicting no change", "least_change_taken_as_resolved": "57%"}, "Tauc gap": {"bar": "missed, with an error in a change of 23%, against a bar of 9% and 39% for predicting no change", "least_change_taken_as_resolved": "26%"}, "mean bond length": {"bar": "missed, with an error in a change of 2.7% among films, against a bar of 2% and 22% for predicting no change", "least_change_taken_as_resolved": "4%"}, "mean coordination number": {"bar": "missed, with an error in a change of 13% (15% among films), against a bar of 10% and 69% for predicting no change", "least_change_taken_as_resolved": "17%"}}}, "atoms_in_the_cell": {"Hf": 19, "O": 66, "Ti": 14}, "density_g_per_cm3": 7.433, "youngs_modulus_gpa": 148.262, "mean_coordination": 6.303, "mean_bond_length_angstrom": 2.056, "formation_energy_ev_per_atom": -3.542, "static_dielectric_constant": 26.438, "refractive_index": 2.261, "tauc_gap_ev": 3.918, "bulk_modulus_gpa": 96.259, "shear_modulus_gpa": 59.625, "electronic_dielectric_constant": 4.884, "hse06_gap_between_levels_at_gamma_ev": 4.109, "failures": [], "structure_from_the_learned_potential": {"cubic_cell_side_angstrom": 10.519, "positions_angstrom": {"Hf": [[6.207, 4.796, 6.959], [8.9, 6.912, 8.89], [6.092, 1.278, 7.639], [7.478, 1.969, 0.433], [3.33, 2.772, 7.408], [1.527, 1.562, 0.16], [8.4, 6.743, 5.346], [3.782, 7.146, 5.79], [4.298, 7.3, 0.76], [6.063, 8.323, 7.943], [1.806, 0.074, 5.192], [4.387, 0.3, 2.307], [1.493, 8.952, 0.89], [1.824, 6.263, 2.74], [3.151, 10.05, 8.567], [9.722, 9.993, 9.251], [3.666, 3.744, 4.209], [9.415, 3.982, 1.857], [6.706, 9.532, 0.22]], "O": [[7.249, 5.286, 8.704], [5.412, 10.252, 9.03], [10.121, 8.186, 0.086], [9.142, 0.278, 7.35], [5.965, 0.781, 1.059], [1.304, 4.502, 6.011], [1.748, 10.055, 7.112], [0.386, 7.938, 2.482], [8.546, 3.663, 10.515], [3.057, 8.38, 10.032], [10.306, 1.63, 9.275], [4.225, 8.858, 7.05], [2.849, 0.166, 1.086], [5.662, 1.528, 5.516], [5.171, 5.553, 0.059], [8.497, 0.133, 0.334], [8.299, 2.08, 2.326], [10.465, 9.604, 5.419], [0.591, 1.342, 4.038], [10.061, 2.675, 6.362], [2.943, 5.637, 1.208], [5.634, 6.863, 2.524], [9.701, 3.781, 3.976], [10.28, 5.541, 8.513], [2.157, 6.909, 7.198], [7.903, 8.865, 9.132], [4.317, 4.19, 6.02], [8.268, 4.912, 6.193], [3.171, 5.933, 4.265], [7.756, 8.627, 4.808], [4.729, 2.122, 3.185], [8.17, 1.386, 4.905], [5.126, 6.504, 7.321], [6.301, 5.909, 5.09], [7.725, 7.316, 7.187], [5.915, 3.305, 0.304], [8.307, 6.386, 0.267], [0.449, 0.105, 1.427], [10.357, 6.889, 5.604], [2.811, 7.951, 2.112], [5.21, 9.022, 1.675], [7.516, 2.781, 6.986], [1.817, 3.983, 3.451], [10.238, 8.323, 8.014], [5.757, 7.872, 9.899], [6.124, 10.345, 3.675], [2.466, 2.232, 5.494], [8.116, 6.647, 3.316], [5.201, 3.107, 8.035], [7.558, 1.518, 9.001], [6.885, 3.56, 4.3], [6.565, 9.987, 6.632], [2.394, 4.185, 8.485], [7.742, 8.556, 1.765], [3.537, 10.503, 4.188], [1.245, 10.097, 9.652], [2.227, 8.46, 5.172], [4.087, 0.764, 7.037], [10.454, 5.666, 1.892], [2.752, 1.528, 8.973], [3.006, 2.868, 0.773], [5.097, 8.344, 4.742], [9.112, 10.157, 3.37], [7.446, 4.65, 1.958], [0.237, 2.589, 1.417], [4.816, 4.487, 2.709]], "Ti": [[9.335, 7.359, 1.686], [4.257, 4.1, 0.937], [0.804, 3.199, 4.835], [5.004, 10.089, 5.492], [9.913, 0.997, 2.594], [6.544, 8.373, 3.205], [9.159, 1.989, 7.888], [0.8, 8.162, 6.466], [6.491, 1.75, 3.954], [8.736, 10.137, 5.182], [1.308, 5.306, 7.634], [7.001, 4.948, 10.489], [8.477, 3.271, 5.381], [6.447, 5.375, 3.292]]}}, "structure_relaxed_by_dft": {"cubic_cell_side_angstrom": 10.456, "positions_angstrom": {"Hf": [[6.163, 4.752, 6.915], [8.918, 6.878, 8.862], [6.036, 1.295, 7.607], [7.397, 2.044, 0.404], [3.222, 2.854, 7.336], [1.521, 1.536, 0.173], [8.358, 6.703, 5.297], [3.797, 7.086, 5.74], [4.245, 7.271, 0.714], [6.049, 8.305, 7.887], [1.721, 0.004, 5.067], [4.288, 0.37, 2.18], [1.453, 8.829, 0.8], [1.779, 6.24, 2.75], [3.125, 10.034, 8.54], [9.643, 9.967, 9.115], [3.629, 3.716, 4.161], [9.344, 3.97, 1.912], [6.692, 9.486, 0.261]], "O": [[7.236, 5.312, 8.64], [5.333, 10.194, 8.966], [10.04, 8.132, 0.056], [9.137, 0.315, 7.231], [5.945, 0.788, 1.037], [1.615, 4.102, 6.434], [1.767, 10.001, 7.001], [0.346, 7.877, 2.483], [8.497, 3.668, 10.429], [2.979, 8.236, 9.868], [10.246, 1.663, 9.215], [4.216, 8.844, 6.963], [3.007, 0.082, 0.699], [5.604, 1.523, 5.465], [5.11, 5.541, 0.012], [8.674, 0.223, 0.573], [8.097, 2.091, 2.36], [10.332, 9.433, 5.358], [0.484, 1.368, 4.095], [9.982, 2.728, 6.353], [2.895, 5.589, 1.203], [5.628, 6.842, 2.457], [9.621, 3.792, 4.003], [10.329, 5.522, 8.583], [2.207, 6.842, 7.137], [7.874, 8.872, 9.128], [4.339, 4.202, 5.933], [8.171, 4.896, 6.179], [3.192, 5.895, 4.212], [7.676, 8.549, 4.692], [4.719, 2.131, 3.151], [8.07, 1.4, 4.944], [5.14, 6.5, 7.27], [6.275, 5.971, 5.018], [7.754, 7.355, 7.147], [5.825, 3.299, 0.22], [8.242, 6.358, 0.288], [0.762, 0.086, 1.618], [10.334, 6.698, 5.593], [2.777, 7.911, 2.065], [5.132, 9.006, 1.65], [7.478, 2.781, 7.059], [1.721, 4.035, 3.561], [10.198, 8.305, 7.943], [5.752, 7.86, 9.861], [6.046, 10.338, 3.597], [2.526, 2.145, 5.342], [8.236, 6.429, 3.267], [5.153, 3.117, 7.962], [7.561, 1.249, 9.014], [6.789, 3.577, 4.328], [6.551, 9.944, 6.561], [2.706, 4.316, 8.75], [7.682, 8.51, 1.799], [3.477, 10.42, 4.066], [1.17, 10.06, 9.578], [2.18, 8.342, 5.07], [4.062, 0.808, 7.006], [10.453, 5.591, 1.806], [2.63, 1.596, 8.86], [2.988, 2.724, 0.979], [5.029, 8.338, 4.666], [8.99, 10.16, 3.395], [7.347, 4.565, 1.909], [0.103, 2.483, 1.401], [4.772, 4.456, 2.62]], "Ti": [[9.222, 7.286, 1.743], [4.156, 4.092, 0.874], [0.796, 3.029, 4.857], [4.908, 10.131, 5.462], [9.629, 0.809, 2.233], [6.35, 8.415, 3.231], [9.111, 2.023, 7.849], [0.811, 8.021, 6.399], [6.458, 1.761, 3.849], [8.618, 10.079, 5.233], [1.503, 5.255, 7.834], [6.931, 4.981, 10.405], [8.403, 3.272, 5.339], [6.387, 5.339, 3.243]]}}, "run_times": ["melt and quench on the learned potential PET-MAD-S 1.6 (with VASP's single points, to correct its pressure), 4 runs (99 atoms): 7,879 to 8,243 s each on 4 vCPUs (AMD EPYC).", "r²SCAN+rVV10 relaxation in VASP, 6 runs (99 to 102 atoms): 317 to 4,921 s each on 16 vCPUs (AMD EPYC, Intel Xeon).", "r²SCAN response to a field in VASP, 4 runs (99 to 102 atoms): 1,523 to 2,436 s each on 16 vCPUs (AMD EPYC).", "r²SCAN+rVV10 force constants in VASP, 4 runs (99 to 102 atoms): 743 to 2,047 s each on 16 vCPUs (AMD EPYC).", "r²SCAN+rVV10 elastic constants in VASP, 6 runs (99 to 102 atoms): 1,845 to 4,396 s each on 16 vCPUs (AMD EPYC, Intel Xeon).", "HSE06 levels in VASP, 4 runs (99 to 102 atoms): 198 to 542 s each on 16 vCPUs (AMD EPYC, Intel Xeon).", "r²SCAN optical spectrum in VASP, 4 runs (99 to 102 atoms): 709 to 1,212 s each on 16 vCPUs (AMD EPYC).", "melt and quench on the learned potential PET-MAD-S 1.6, 2 runs (102 atoms): 4,275 to 4,494 s each on 4 vCPUs (Intel Xeon)."]}